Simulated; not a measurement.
{"formula": "Hf4CuIn", "space_group": "P4/mmm", "property": "relaxed structure and formation energy", "method": {"name": "r²SCAN", "program": "dft", "known_error": "On alloys and other crystals with few anions or none in our tests, it missed measured formation enthalpies by 0.05 eV per atom and volumes by 1.5% on average. Its competing phases and elements may have used any of our builds. Put on one zero, their energies agreed within 0.13 meV per atom in nine of ten, but about one magnetic run in fifty ended in another state."}, "notes": ["A learned potential took the relaxation's first steps, and DFT finished it. No distortion of lower symmetry was looked for, except any that an order of spins or orbitals brings, so the crystal may be unstable against one.", "The values with spin–orbit coupling rest on a further run, with no atom moved. All the others leave it out.", "The hull is built from a list of measured and predicted phases of these elements, in the same method. Most of those were relaxed by a learned potential and then loosely by DFT, which in a few left the potential's cell as it was.", "In our tests the cohesive energies of 22 transition metals missed by 0.4 eV per atom on average, and a compound carries its elements' errors in proportion.", "The states at the Fermi level are averaged over about 0.1 eV.", "A label such as Hf1 counts that element's sites, in the structure's order.", "The formation energy is relative to hcp Hf, fcc Cu and tetragonal In.", "Our list of phases has no other structure of this formula, so none was compared."], "values": {"formation_energy_eV_per_atom": -0.189, "energy_above_hull_meV_per_atom": 3, "cohesive_energy_eV_per_atom": 5.48, "band_gap_eV": 0.0, "states_at_fermi_level_per_eV_per_atom": 0.63, "unenhanced_sommerfeld_coefficient_mJ_per_K2_per_mol_of_atoms": 1.48, "density_g_per_cm3": 12.15, "volume_Å3_per_atom": 20.32, "magnetic_order": "none", "formation_energy_with_spin_orbit_eV_per_atom": -0.191, "band_gap_with_spin_orbit_eV": 0.0, "states_at_fermi_level_with_spin_orbit_per_eV_per_atom": 0.67, "dimensions_of_bonding": 3, "is_polar": false, "nearest_neighbours_Å": {"Hf–Cu": 2.82, "Hf–Hf": 3.08, "In–In": 3.13}, "neighbours": {"Hf1": "8 Hf (4 at 3.08 and 4 at 3.13 Å) and 4 In at 3.21 Å [cuboctahedron]", "Hf2": "4 Cu at 2.82 Å and 9 Hf (4 at 3.08, 4 at 3.13 and 1 at 3.52 Å)", "Cu": "8 Hf at 2.82 Å and 4 Cu at 3.13 Å [distorted cuboctahedron]", "In": "4 In at 3.13 Å and 8 Hf at 3.21 Å [cuboctahedron]"}, "lowest_mixture_of_other_formulas": [{"formula": "Hf3In", "space_group": "I4/mmm", "share_of_atoms": 0.533, "formation_energy_eV_per_atom": -0.185, "structure_is_by_analogy": true}, {"formula": "Hf2Cu", "space_group": "I4/mmm", "share_of_atoms": 0.3, "formation_energy_eV_per_atom": -0.153, "structure_is_from": "the Materials Project"}, {"formula": "Hf2Cu2In", "space_group": "P4_2/mnm", "share_of_atoms": 0.167, "formation_energy_eV_per_atom": -0.283, "structure_is_from": "the Materials Project"}], "energy_above_that_mixture_meV_per_atom": 3}, "structure": {"cell": {"a": 3.125, "c": 12.484}, "sites": [["Hf", "2g", 0, 0, 0.313], ["Hf", "2h", 0.5, 0.5, 0.1409], ["Cu", "1a", 0, 0, 0], ["In", "1d", 0.5, 0.5, 0.5]], "relaxed_in": "r²SCAN", "before_relaxation": {"source": "a calculated one from the Alexandria database", "space_group": "P4/mmm", "cell": {"a": 3.144, "c": 12.548}, "sites": [["Hf", "2g", 0, 0, 0.3111], ["Hf", "2h", 0.5, 0.5, 0.1408], ["Cu", "1a", 0, 0, 0], ["In", "1d", 0.5, 0.5, 0.5]]}}, "notes_on_the_results": {"notes": ["The relaxed crystal is itself among the listed phases, one from Alexandria.", "No lower state came from starting with parallel spins."]}, "run_times": {"relaxation_and_ground_state": ["The learned potential PET-MAD, first guess at the structure, which DFT may not use (6 atoms): 16 s on 4 vCPUs (AMD EPYC).", "r²SCAN single point, 5 runs (6 atoms): from 9 s (256 k-points, light settings) to 15 s (726 k-points) on 4 vCPUs (AMD EPYC), summing to 62 s.", "r²SCAN relaxation (6 atoms, 288 k-points, 5 steps): 18 s on 4 vCPUs (AMD EPYC).", "r²SCAN relaxation (6 atoms, 726 k-points, 5 steps): 9 s on 16 vCPUs (AMD EPYC).", "r²SCAN single point with band energies (6 atoms, 392 k-points, bands at 198 k-points): 24 s on 4 vCPUs (AMD EPYC).", "r²SCAN single point with density of states (6 atoms, 243 k-points, 1,944-point k-mesh for the density of states): 22 s on 4 vCPUs (AMD EPYC).", "r²SCAN+SOC single point with density of states (6 atoms, 243 k-points, 1,944-point k-mesh for the density of states): 16 s on 16 vCPUs (AMD EPYC).", "Together these used 16 vCPU-minutes."]}}